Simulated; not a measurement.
{"formula": "Pt12AuSb3", "space_group": "P4/mmm", "property": "orbital make-up of the electronic states", "method": {"name": "r²SCAN, with Löwdin's projections of the states", "program": "our DFT code", "known_error": "In our tests on 61 crystals, our DFT code and VASP agreed within 0.05 eV on a centre and 1 point on a share nine times in ten, but another choice of orbitals often changes a share by 10 to 60% of itself, and typically moves a centre by 0.1 eV, or by 0.3 for an early metal's d and 0.7 for a metal's p."}, "notes": ["Our DFT code projects the states on free atoms' orbitals, made orthogonal by Löwdin's method, and our own script averages over energy, so counts and shares are approximate.", "A shell's centre is the mean energy of the middle 80% of its filled states, over all its element's atoms, and its marks are the means around their 10% and 90% points. Its count includes its share of the bonds, so a formally empty shell has one too.", "Energies are from the Fermi level, and states are counted down to −12 eV, or −17 for Sb 5s and Sb 5p. A shell may have gaps between its marks, so its centre is a mean and needn't be a level. Weight in a distant band can pull a mark far out, and the centre too.", "Densities of states are of both spins, and are converged to about 5%, except beside narrow peaks and in dips. Those at the Fermi level are averaged over about 0.1 eV, so beside a steep edge they take in its tail.", "The rest of the states lies in shells that aren't named, such as most elements' outer s, or in no orbital, as between the atoms. Most metals' empty p shells aren't projected on, so their neighbours' counts and shares take in part of that weight.", "These states are calculated without spin–orbit coupling, which would split Au 5d, Pt 5d and Sb 5p."], "structure": {"cell": {"a": 4.028, "c": 16.252}, "sites": [["Pt", "1a", 0, 0, 0], ["Pt", "1b", 0, 0, 0.5], ["Pt", "2g", 0, 0, 0.2574], ["Pt", "4i", 0, 0.5, 0.1237], ["Pt", "4i", 0, 0.5, 0.3776], ["Au", "1c", 0.5, 0.5, 0], ["Sb", "1d", 0.5, 0.5, 0.5], ["Sb", "2h", 0.5, 0.5, 0.235]], "relaxed_in": "r²SCAN", "starting_structure": "a calculated one from the Alexandria database"}, "values": {"filled_shells": {"Pt 5d": {"electrons_per_atom": 9.1, "centre_eV": -3.43, "lower_mark_eV": -6.1, "upper_mark_eV": -1.1}, "Au 5d": {"electrons_per_atom": 9.7, "centre_eV": -4.25, "lower_mark_eV": -6.2, "upper_mark_eV": -1.3}, "Sb 5s": {"electrons_per_atom": 1.7, "centre_eV": -10.46, "lower_mark_eV": -12.5, "upper_mark_eV": -1.9}, "Sb 5p": {"electrons_per_atom": 3.0, "centre_eV": -5.99, "lower_mark_eV": -8.1, "upper_mark_eV": -2.4}}, "states_at_the_fermi_level_per_eV_per_atom": 0.4, "mean_states_per_eV_per_atom_in_ranges_from_the_fermi_level": {"−1.5 to 0 eV": 0.8, "−0.3 to 0 eV": 0.53, "0 to 0.3 eV": 0.29, "0 to 1.5 eV": 0.49}, "shares_at_the_fermi_level_percent": {"Pt 5d": 87, "Sb 5p": 6, "Au 5d": 2, "Sb 5s": 1, "the rest": 4}, "states_at_the_fermi_level_per_eV_per_atom_of_its_element": {"Pt 5d": 0.46, "Au 5d": 0.12, "Sb 5s": 0.023, "Sb 5p": 0.13}}, "ground_state": {"method": "r²SCAN", "program": "our DFT code", "energy_above_hull_meV_per_atom": 70, "magnetic_order": "none"}, "notes_on_the_results": {"notes": ["Within 1.5 eV of the Fermi level the density of states, per eV and atom and averaged over about 0.1 eV, is highest (1.09) at the lower end of that range. Within 1.5 eV of the Fermi level it is lowest (0.27) at +0.15 eV."]}, "run_times": {"this_property": ["Our DFT code, r²SCAN single point with density of states (16 atoms, 243 k-points, 1,024-point k-mesh for the density of states): 56 s on 16 vCPUs (Intel Xeon)."]}}